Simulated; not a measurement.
{"formula": "PdScTeO6", "space_group": "P4_2nm", "property": "a calculation that gave no result", "of": {"calculation": "magnetocrystalline anisotropy", "settings": {"functional": "r2SCAN", "self-consistent": false}}, "method": {"name": "magnetocrystalline anisotropy, for the crystal as relaxed in r²SCAN", "program": "dft"}, "notes": ["The remaining notes are on the crystal's structure and ground state.", "Without a U, r²SCAN can turn an insulating oxide or halide with moments into a metal.", "r²SCAN can give a metal moments that are too large, or that the real one lacks, and can choose the wrong order."], "caution": "The crystal's structure or ground state is in some doubt; see the notes after the results.", "structure": {"cell": {"a": 4.727, "c": 9.415}, "sites": [["Pd", "2a", 0, 0, 0], ["Sc", "2a", 0, 0, 0.3268], ["Te", "2a", 0, 0, 0.6641], ["O", "4c", 0.188, 0.188, 0.8203], ["O", "4c", 0.1884, 0.1884, 0.5077], ["O", "4c", 0.2101, 0.2101, 0.1671]], "relaxed_in": "r²SCAN", "starting_structure": "a calculated one from the Alexandria database"}, "ground_state": {"method": "r²SCAN", "program": "dft", "energy_above_hull_meV_per_atom": 52, "magnetic_order": "ferromagnetic", "kind_of_order_is_decided_in_this_method": false}, "notes_on_the_results": {"notes": ["The anisotropy is not settled, since the spins' response to spin–orbit coupling could not be solved.", "The remaining notes are on the crystal's structure and ground state.", "The magnetic order is undecided, since the lowest states are too close to rank with confidence."]}, "run_times": {"this_calculation": ["r²SCAN single point with force-theorem magnetic anisotropy, stopped by an error (18 atoms, 216 k-points, spin-polarised): 76 s on 16 vCPUs (AMD EPYC)."]}}